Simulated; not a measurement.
{"formula": "Mg6ZnVO8", "space_group": "P4/mmm", "property": "magnetocrystalline anisotropy and orbital moments", "method": {"name": "r²SCAN with spin–orbit coupling, in the projected form, by second variation", "program": "dft", "known_error": "On insulators with first-row d³ or high-spin d⁵ ions in our tests, it missed the measured anisotropy by up to 0.35 meV per magnetic atom. On eight of those in the DFT code, second variation missed by up to 0.13 meV, which was half of that crystal's measured value, and gave the wrong sign for one with a tiny anisotropy. r²SCAN has no unique form for spins that can tilt. On 60 random magnets with small cells, in the DFT code but with older PAW data and coarser k-meshes, the spin–orbit part in its multicollinear form, which we trust less, differed from the projected form's by a median of 21%, and had the other sign for 6. In the projected form, second variation came within 10% of self-consistent runs for 56 of the 58 of those that had both."}, "notes": ["In the calculated order, spins are opposed in all of the V–V pairs at 4.23 Å and in none at 5.99 Å. The real crystal's pattern can be another.", "Spin–orbit coupling is added to the collinear state by second variation. In r²SCAN the spin moments within atomic spheres are V ±2.16 μB. This calculation leaves out the U, so its moments and gap differ from the ground state's. Without spin–orbit coupling, and on a rough k-mesh, the gap is about 1.0 eV.", "The anisotropy is for 0 K, and includes the dipolar energy. We haven't tested the orbital moments against measurements.", "The remaining notes are on the crystal's structure and ground state.", "In our tests on oxides, the gap in r²SCAN with a U missed measured ones by 0.5 eV on average, and was about as often too wide as too narrow.", "r²SCAN+U can choose the wrong magnetic order, or give one to a crystal that really has none."], "caution": "Some of these results are doubtful; see the notes after them.", "structure": {"cell": {"a": 4.234, "c": 8.466}, "sites": [["Mg", "1a", 0, 0, 0], ["Mg", "1b", 0, 0, 0.5], ["Mg", "4i", 0, 0.5, 0.2488], ["Zn", "1c", 0.5, 0.5, 0], ["V", "1d", 0.5, 0.5, 0.5], ["O", "2e", 0, 0.5, 0.5], ["O", "2f", 0, 0.5, 0], ["O", "2g", 0, 0, 0.2499], ["O", "2h", 0.5, 0.5, 0.2474]], "relaxed_in": "r²SCAN+U (U = 1 eV on V)", "starting_structure": "a calculated one from the Materials Project"}, "values": {"anisotropy_constant_MJ_per_m3": 0.0071, "anisotropy_energy_meV_per_magnetic_atom": 0.0068, "easy_axis": "c", "direction_is_clear_of_the_known_error": false, "orbital_moments_μB": {"spins along c": {"V": -0.021}, "spins along a": {"V": -0.023}}}, "ground_state": {"method": "r²SCAN+U", "program": "dft", "energy_above_hull_meV_per_atom": 53, "magnetic_order": "antiferromagnetic"}, "notes_on_the_results": {"notes": ["The easy axis comes out as c. Spins at right angles to it, along a, cost 0.0068 meV per magnetic atom more, so K = 0.0071 MJ/m³. K is less than semilocal functionals usually miss by in an insulator, so which direction is easier isn't settled.", "In meV per magnetic atom, the energy along a less that along c is made of −0.0054 from spin–orbit coupling in second variation and +0.0121 from the dipolar fields between the atoms (without a sample's shape). Half the change in each element's spin–orbit energy is Mg +0.0000, Zn −0.0016, V −0.0036, O −0.0002. That splits what two elements cause together equally between them, and would add up to the first part if second order were exact.", "Orbital moments are means over a site's atoms, projected on orthogonalised (Löwdin) atomic orbitals, in second variation, and positive where parallel to the atom's spin.", "The dipolar part is summed over the spin density of the run without spin–orbit coupling. It leaves out each atom's field on itself, taking an atom to be all the points that lie nearest to it. With touching spheres as the atoms, it would be +0.0128 meV per magnetic atom, in place of +0.0121.", "In its projected form, r²SCAN sees the spin density only along the direction that is being tested, so a tilt of the spins away from that direction has no exchange field.", "The finest k-mesh has 600 points, with a smearing of 0.05 eV. The directions are compared by their free energies at that smearing. The PAW data and the cutoff, of 594 eV, are the defaults of the DFT code."]}, "run_times": {"this_property": ["r²SCAN single point, 2 runs (32 atoms, spin-polarised): 12 s (32 k-points) and 12 s (75 k-points) on 4 vCPUs (Intel Xeon).", "NumPy and SciPy, dipolar sum over the spin density: 17 s on 4 vCPUs (Intel Xeon).", "r²SCAN single point with force-theorem magnetic anisotropy, continued from the converged state (32 atoms, 75 k-points, 600-point k-mesh for the non-self-consistent bands, spin-polarised): 4.6 min on 4 vCPUs (Intel Xeon).", "Together these used 21 vCPU-minutes."]}}